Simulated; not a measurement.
{"material": "amorphous As₂₇Ge₁₈Se₅₅", "nominal_atomic_percent": {"As": 27.0, "Ge": 18.0, "Se": 55.0}, "how_its_cells_were_made": "A learned potential (a NEP) cooled 6 melts of about 100 atoms (starting temperature 1200 K) at 0.7 K/ps, under 0.3 GPa, and another, PET-MAD, annealed them. VASP, in r²SCAN+rVV10 without spin, then relaxed each glass's atoms and volume at 0 K. The melts were cooled under a load, which was chosen to bring six trial glasses near their measured densities. So fast a quench leaves more disorder than a real glass has, and the composition may really crystallise or unmix.", "cell": "Number 2 of 6. One cell's values scatter about the glass's.", "atoms_in_the_cell": {"As": 28, "Ge": 18, "Se": 56}, "structure": {"method": "A learned potential's quench, last relaxed in r²SCAN+rVV10 by our DFT code.", "cubic_cell_side_angstrom": 14.388, "positions_angstrom": {"As": [[11.81, 6.58, 13.89], [13.92, 13.0, 7.13], [4.33, 9.81, 7.72], [8.74, 9.52, 1.19], [11.85, 8.83, 4.26], [3.05, 11.93, 8.27], [14.16, 8.83, 3.35], [8.03, 7.15, 1.24], [7.0, 4.4, 9.67], [14.01, 7.22, 6.77], [8.08, 13.67, 14.25], [14.29, 0.82, 6.02], [12.84, 4.26, 11.43], [7.6, 8.79, 12.18], [10.39, 0.03, 13.82], [1.27, 0.26, 4.02], [13.32, 5.76, 8.65], [8.74, 11.97, 5.94], [7.51, 2.31, 8.43], [4.28, 5.28, 4.48], [10.41, 9.8, 9.48], [8.12, 12.38, 2.27], [0.55, 2.96, 11.08], [2.94, 10.9, 10.52], [6.76, 10.13, 14.12], [13.99, 5.91, 12.9], [10.96, 12.11, 0.18], [1.02, 5.49, 5.66]], "Ge": [[1.84, 1.3, 13.54], [7.01, 5.13, 6.07], [9.44, 1.66, 10.92], [7.6, 1.71, 1.94], [8.87, 4.24, 3.18], [11.71, 10.3, 6.27], [4.24, 3.78, 11.82], [4.89, 6.48, 13.16], [2.85, 8.52, 1.18], [1.96, 11.34, 3.89], [11.54, 7.86, 11.78], [0.41, 2.94, 2.17], [14.11, 9.71, 13.13], [0.34, 6.42, 3.49], [6.46, 12.29, 8.06], [0.0, 13.6, 1.32], [0.41, 2.93, 8.64], [0.97, 13.84, 10.14]], "Se": [[10.68, 14.1, 11.46], [7.13, 1.19, 10.57], [10.6, 12.76, 2.49], [9.9, 2.35, 2.16], [3.09, 13.24, 4.82], [1.77, 1.45, 7.38], [6.28, 10.2, 9.16], [2.17, 2.51, 3.75], [7.72, 9.98, 3.3], [11.9, 6.87, 5.64], [6.34, 11.7, 5.75], [2.67, 8.88, 9.19], [5.22, 3.61, 6.05], [9.64, 3.35, 12.63], [8.65, 13.13, 8.09], [6.65, 3.83, 2.47], [12.69, 8.49, 0.62], [13.26, 4.73, 2.56], [0.93, 9.76, 5.36], [11.14, 10.19, 11.84], [7.11, 14.28, 3.43], [13.11, 14.13, 9.09], [9.9, 6.28, 2.49], [9.11, 4.14, 5.56], [2.17, 6.37, 1.98], [12.88, 3.63, 7.47], [6.25, 6.72, 4.48], [3.68, 1.45, 12.07], [14.2, 12.1, 3.13], [11.84, 12.69, 5.92], [12.63, 9.9, 8.44], [7.25, 6.22, 8.14], [14.28, 0.8, 12.16], [1.27, 5.19, 9.06], [3.62, 10.38, 2.5], [13.2, 1.17, 2.01], [10.22, 7.38, 9.85], [3.03, 6.81, 5.83], [2.18, 9.19, 13.46], [13.96, 7.73, 11.28], [9.92, 2.42, 8.74], [13.29, 12.45, 13.95], [5.54, 7.86, 11.38], [6.07, 4.4, 13.21], [7.59, 12.02, 12.66], [8.64, 6.9, 13.26], [11.88, 3.03, 13.26], [9.38, 9.72, 6.57], [2.82, 5.65, 12.34], [4.64, 3.84, 9.48], [4.65, 13.69, 8.62], [1.45, 3.43, 0.08], [5.08, 7.58, 0.87], [0.63, 11.48, 10.91], [6.73, 1.24, 14.15], [2.25, 13.87, 0.61]]}}, "density": {"method": "The volume that VASP's r²SCAN+rVV10 gave after the learned potential's quench.", "known_error": "It was about 4% under the measured density in 32 chalcogenide glasses and films.", "g_per_cm3": 4.36}, "thermal_conductivity": {"method": "Calculated by the harmonic theory of Allen and Feldman, in r²SCAN+rVV10 without spin, by our plane-wave PAW DFT code. That relaxed the cell's atoms again at its volume, to 0.003 eV/Å, and found its force constants by perturbation theory, at 300 eV and Γ. They were interpolated to 4×4×4 wavevectors, with the long-ranged forces of the Born charges. A mode's diffusivity sums its couplings to the others by the heat flux, and we gave that sum's delta function a Gaussian's standard deviation of 0.39 meV, which is four spacings of the lower half of the modes. The modes have Bose–Einstein statistics, and the structure is frozen at every temperature. Anharmonicity, the long free paths of sound waves, any electrons' heat and a film's interfaces are left out.", "known_error": "It usually reads low, and it failed its check on changes. For about 35 chalcogenide glasses and films at room temperature, it gave a median of about 0.75 of the measured value, and 0.6 to 1.15 for eight in ten. Most bulk selenides read about 0.7, as did Ge₂Sb₂Te₅, the best-measured film, while one laboratory's films and two Te-rich glasses mostly read high. It followed the changes among bulk Ge–Ga–Se glasses, but among like tellurides it did worse than assuming none. Other temperatures are unchecked, and many such glasses soften or crystallise below 600 K.", "at_300_k_w_per_m_k": 0.151, "along_x_y_and_z_at_300_k_w_per_m_k": [0.125, 0.169, 0.159], "by_temperature_w_per_m_k": {"100 K": 0.135, "150 K": 0.144, "200 K": 0.148, "250 K": 0.15, "300 K": 0.151, "400 K": 0.152, "500 K": 0.153, "600 K": 0.153}}, "dielectric_response": {"method": "Perturbation theory in r²SCAN+rVV10 by our DFT code, on one shifted k-point, with the ions' part from the harmonic modes at Γ. One soft mode can dominate that part in a cell.", "known_error": "These weren't checked against measurements, and defect levels in a quenched cell's gap can inflate them. In 99 chalcogenide cells the electronic constant was a median 6% above that of a method in VASP, and the static one 9%. In this cell, the program warned that the k-points may be too few for this response.", "electronic_dielectric_constant": 8.05, "static_dielectric_constant": 12.3, "mean_born_charges_e": {"As": 1.11, "Ge": 2.47, "Se": -1.35}}, "run_times": ["r²SCAN+rVV10 relaxation, perturbation theory with a field and Allen–Feldman sums in our DFT code (102 atoms): 1,163 s on 16 vCPUs (AMD EPYC)."]}